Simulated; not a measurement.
{"formula": "Cs2RbOF", "space_group": "Cmcm", "property": "spin–orbit splittings at the band edges", "method": {"name": "r²SCAN with spin–orbit coupling", "program": "dft", "known_error": "In our tests on 11 semiconductors with no atom heavier than tellurium, r²SCAN's split-off energies were typically 5% under the measured ones (in Carrier and Wei, arXiv:cond-mat/0403409), while its gaps are usually too narrow, and its spin splittings have had only one test against measurement (Sakano et al., arXiv:1205.3005)."}, "notes": ["The bands, and so the gap, were made self-consistent with spin–orbit coupling, with no atom moved.", "The crystal has an inversion, which with time reversal keeps every level twofold, so no band's spins are split.", "Coordinates of k are in the reciprocal axes of the conventional cell.", "The remaining notes are on the crystal's structure and ground state.", "The gap in r²SCAN+rVV10 is typically 20 to 30% too narrow, by our tests."], "values": {"r²SCAN_gap_without_the_coupling_eV": 2.09, "r²SCAN_gap_with_the_coupling_eV": 2.09, "valence_top_at": "zone-boundary point k = (0.5, 0.5, 0)", "conduction_bottom_at": "Γ", "valence_spin_splitting_meV": 0, "valence_spin_splitting_coefficient_α_eV_Å": 0, "conduction_spin_splitting_meV": 0, "conduction_spin_splitting_coefficient_α_eV_Å": 0}, "structure": {"cell": {"a": 4.068, "b": 13.532, "c": 9.914}, "sites": [["Cs", "8f", 0, 0.3628, 0.0601], ["Rb", "4c", 0, 0.0935, 0.25], ["O", "4a", 0, 0, 0], ["F", "4c", 0, 0.7293, 0.25]], "relaxed_in": "r²SCAN+rVV10", "starting_structure": "a calculated one from the Alexandria database"}, "ground_state": {"method": "r²SCAN+rVV10", "program": "dft", "energy_above_hull_meV_per_atom": 47, "magnetic_order": "none"}, "notes_on_the_results": {"notes": ["Without the coupling, neither edge is a threefold level that lies clear of the other bands, so no split-off energy is given."]}, "run_times": {"this_property": ["r²SCAN single point, 2 runs (10 atoms): 10 s (48 k-points) and 15 s (144 k-points) on 4 vCPUs (Intel Xeon).", "r²SCAN single point with band energies, 2 runs (10 atoms, 48 k-points): 17 s (bands at 25 k-points) and 20 s (bands at 62 k-points) on 4 vCPUs (Intel Xeon).", "r²SCAN+SOC single point with band energies (10 atoms, 48 k-points, with a search for the band edges over many further k-points): 13 s on 16 vCPUs (Intel Xeon).", "Together these used 7.6 vCPU-minutes."]}}